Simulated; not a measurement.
{"formula": "Tl2TeI6", "space_group": "P2_1/c", "property": "relaxed structure and ground state", "method": {"name": "PBE", "program": "dft", "in_general": "The crystal is relaxed with density functional theory in a plane-wave PAW code, using PBE, a GGA functional, with spin. DFT starts from a learned potential's guess (PET-MAD or PET-OMat) where that lies near the starting structure, and from the starting structure too where the guess goes far. A few collinear magnetic orders are tried wherever a moment survives, and the relaxation keeps the starting symmetry unless such an order lowers it. All this is at 0 K, for perfectly ordered crystals, without zero-point energy, spin–orbit coupling, a Hubbard U or long-range dispersion forces.", "caveats": ["Spin–orbit coupling, which is left out, may narrow this gap. In our tests on 202 insulators with thallium, pooled over methods from PBE and r²SCAN to hybrids and G₀W₀, it took 0.15 eV off the gap in the median, and up to 1.0."]}, "values": {"volume_Å3_per_atom": 44.5, "density_g_per_cm3": 5.38, "formation_energy_eV_per_atom": -0.392, "band_gap_eV": 1.69, "least_direct_gap_eV": 1.77, "magnetic_order": "none"}, "structure": {"cell": {"a": 7.993, "b": 8.816, "c": 13.793, "beta": 124.5}, "sites": [["Tl", "4e", 0.2816, 0.1026, 0.7545], ["Te", "2a", 0, 0, 0], ["I", "4e", 0.1594, 0.0142, 0.2543], ["I", "4e", 0.2255, 0.7101, 0.0431], ["I", "4e", 0.3545, 0.1809, 0.0472]], "relaxed_in": "PBE", "starting_structure": "a measured one from the Crystallography Open Database", "before_relaxation": {"space_group": "P2_1/c", "cell": {"a": 7.765, "b": 8.174, "c": 13.756, "beta": 124.2}, "sites": [["Tl", "4e", 0.2902, 0.0815, 0.7551], ["Te", "2a", 0, 0, 0], ["I", "4e", 0.1817, 0.0024, 0.2526], ["I", "4e", 0.2366, 0.7084, 0.025], ["I", "4e", 0.3555, 0.1926, 0.0439]]}}, "measured": ["Measured at an unlisted temperature: a = 7.765 Å, b = 8.174 Å, c = 13.756 Å and β = 124.20° (Journal of Alloys and Compounds 367, 115, 2004; COD 1533514). The relaxed volume is 10.9% larger. In the measured cell, the relaxed fractional coordinates put the farthest atom 0.31 Å from its measured place."], "notes_on_the_results": {"notes": ["Relaxed Tl₂TeI₆: space group P2_1/c, 18 atoms in the primitive cell, 44.50 Å³ per atom, 5.38 g/cm³", "Neighbours: Tl has 8 I at 3.52 to 3.92 Å [1 more I at 4.65 Å]. Te has 6 I (4 at 2.98 and 2 at 2.99 Å) [TeI₆ octahedron]. I1 has 1 Te at 2.98 Å and 2 Tl at 3.52 and 3.61 Å. I2 has 1 Te at 2.99 Å and 3 Tl (1 at 3.69, 1 at 3.85 and 1 at 3.92 Å). I3 has 1 Te at 2.98 Å and 3 Tl (1 at 3.63, 1 at 3.75 and 1 at 3.80 Å).", "DFT ends in this structure both from the starting structure and from a learned potential's guess.", "Formation energy: −0.392 eV per atom, from hcp Tl (space group P6_3/mmc), trigonal Te (space group P3_121) and solid I₂ (space group Cmce).", "Magnetism: no moments survive from a start with parallel spins.", "Band gap (PBE): 1.69 eV, indirect, from a point near k = (0.04, 0.24, −0.18) to the zone-boundary point k = (0.5, 0, 0). The least direct gap is 1.77 eV, at the zone-boundary point k = (0.5, 0, 0). Spin–orbit coupling, which is left out, may narrow this gap. In our tests on 202 insulators with thallium, pooled over methods from PBE and r²SCAN to hybrids and G₀W₀, it took 0.15 eV off the gap in the median, and up to 1.0. Here k is in the reciprocal axes of the conventional cell."]}, "run_times": {"this_calculation": ["PBE single point, 2 runs (18 atoms, spin-polarised): 34 s (12 k-points) and 39 s (18 k-points) on 4 vCPUs (AMD EPYC).", "PBE relaxation, 3 runs (18 atoms): from 18 s (8 k-points, 2 steps) to 68 s (12 k-points, 8 steps) on 4 vCPUs (AMD EPYC), summing to 2.1 min.", "PBE relaxation (18 atoms, 60 k-points, 2 steps): 67 s on 16 vCPUs (Intel Xeon).", "PBE single point with band energies, 2 runs (18 atoms, 12 k-points): 10 s (bands at 35 k-points) and 16 s (bands at 57 k-points) on 16 vCPUs.", "PBE single point with band energies (18 atoms, 12 k-points, bands at 17 k-points): 23 s on 4 vCPUs (AMD EPYC).", "Together these used 40 vCPU-minutes."]}}